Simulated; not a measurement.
{"formula": "BaAl2O(BO3)2", "space_group": "R32", "property": "band gap", "method": {"name": "HSE06, without phonons or spin–orbit coupling, but for the values that name the coupling", "program": "dft"}, "notes": ["HSE06's band edges were sought on its k-mesh, at points where the ground state's bands lie at or near their edges, and where its own levels pointed to a narrower gap. So a place that symmetry doesn't fix is usually taken from those bands, and is only rough.", "Coordinates of k are in the reciprocal axes of the conventional cell."], "structure": {"cell": {"a": 5.022, "c": 24.523}, "sites": [["Ba", "3a", 0, 0, 0], ["Al", "6c", 0, 0, 0.4315], ["B", "6c", 0, 0, 0.2632], ["O", "3b", 0, 0, 0.5], ["O", "18f", 0.0269, 0.5749, 0.9328]], "relaxed_in": "r²SCAN", "starting_structure": "a calculated one from the Materials Project"}, "values": {"band_gap_eV": 6.39, "gap_type": "indirect", "valence_top_at": "near k = (0.19, 0, 0.16)", "conduction_bottom_at": "Γ", "least_direct_gap_eV": 6.42, "least_direct_gap_at": "Γ", "band_gap_with_spin_orbit_eV": 6.39}, "measured": ["Measured: optical gap 6.19 eV."], "ground_state": {"method": "r²SCAN", "program": "dft", "energy_above_hull_meV_per_atom": 18, "band_gap_eV": 5.27, "magnetic_order": "none"}, "notes_on_the_results": {"notes": ["At their nearest, the two edges' k-points lie 0.27 Å⁻¹ apart.", "Spin–orbit coupling doesn't change the gap in r²SCAN on this structure, and so is taken not to change HSE06's."], "on_the_method": {"known_error": "In our tests on 19 crystals other than halides to which it gave over 6 eV, HSE06 missed the measured gap, mostly an edge of absorption, by 0.65 eV on average, and was usually too narrow."}}, "run_times": {"this_property": ["HSE06 single point with band energies (12 atoms, 32 k-points, bands at 1 k-point): 14 s on 16 vCPUs (AMD EPYC).", "r²SCAN+SOC single point with band energies (12 atoms, 64 k-points, with a search for the band edges): 31 s on 16 vCPUs (AMD EPYC).", "Together these used 12 vCPU-minutes.", "Of these, the runs added for a study of the band edges with spin–orbit coupling used 8.3 vCPU-minutes."]}}